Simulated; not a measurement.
{"formula": "BaPd2P3", "space_group": "P2_1/c", "property": "spin–orbit splittings at the band edges", "method": {"name": "r²SCAN with spin–orbit coupling", "program": "dft", "known_error": "In our tests on 11 semiconductors with no atom heavier than tellurium, r²SCAN's split-off energies were typically 5% under the measured ones (in Carrier and Wei, arXiv:cond-mat/0403409), while its gaps are usually too narrow, and its spin splittings have had only one test against measurement (Sakano et al., arXiv:1205.3005)."}, "notes": ["The bands, and so the gap, were made self-consistent with spin–orbit coupling, with no atom moved.", "The crystal has an inversion, which with time reversal keeps every level twofold, so no band's spins are split.", "Coordinates of k are in the reciprocal axes of the conventional cell."], "caution": "The crystal's structure or ground state is in some doubt; see the notes after the results.", "values": {"r²SCAN_gap_without_the_coupling_eV": 0.05, "r²SCAN_gap_with_the_coupling_eV": 0.05, "valence_top_at": "zone-boundary point k = (0, 0.5, 0.5)", "conduction_bottom_at": "near k = (0, 0.46, 0)", "valence_spin_splitting_meV": 0, "valence_spin_splitting_coefficient_α_eV_Å": 0, "conduction_spin_splitting_meV": 0, "conduction_spin_splitting_coefficient_α_eV_Å": 0}, "structure": {"cell": {"a": 8.591, "b": 5.792, "c": 11.474, "beta": 107.83}, "sites": [["Ba", "4e", 0.2414, 0.0655, 0.3521], ["Pd", "2a", 0, 0, 0], ["Pd", "2b", 0.5, 0, 0], ["Pd", "4e", 0.3358, 0.5265, 0.1643], ["P", "4e", 0.07, 0.1157, 0.5725], ["P", "4e", 0.2757, 0.6054, 0.5789], ["P", "4e", 0.4501, 0.1636, 0.1724]], "relaxed_in": "r²SCAN", "starting_structure": "a calculated one from the Open Quantum Materials Database"}, "ground_state": {"method": "r²SCAN", "program": "dft", "energy_above_hull_meV_per_atom": 0, "magnetic_order": "none"}, "notes_on_the_results": {"notes": ["Without the coupling, neither edge is a threefold level that lies clear of the other bands, so no split-off energy is given.", "The remaining notes are on the crystal's structure and ground state.", "In r²SCAN, a gap as narrow as this crystal's is often half the real one, or less."]}, "run_times": {"this_property": ["r²SCAN+SOC single point with band energies (24 atoms, 36 k-points, with a search for the band edges over many further k-points): 44 s on 16 vCPUs (AMD EPYC)."]}}